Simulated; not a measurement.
{"formula": "Cu2Cr3TaS8", "space_group": "Pmma", "property": "orbital make-up of the electronic states", "method": {"name": "r²SCAN, with Löwdin's projections of the states", "program": "our DFT code", "known_error": "In our tests on 61 crystals, our DFT code and VASP agreed within 0.05 eV on a centre and 1 point on a share nine times in ten, but another choice of orbitals often changes a share by 10 to 60% of itself, and typically moves a centre by 0.1 eV, or by 0.3 for an early metal's d and 0.7 for a metal's p."}, "notes": ["Our DFT code projects the states on free atoms' orbitals, made orthogonal by Löwdin's method, and our own script averages over energy, so counts and shares are approximate.", "A shell's centre is the mean energy of the middle 80% of its filled states, over all its element's atoms, and its marks are the means around their 10% and 90% points. Its count includes its share of the bonds, so a formally empty shell has one too.", "Energies are from the Fermi level, and states are counted down to −12 eV, or −17 for Cr 3d, Ta 5d and S 3p. A shell may have gaps between its marks, so its centre is a mean and needn't be a level. Weight in a distant band can pull a mark far out, and the centre too.", "Densities of states are of both spins, and are converged to about 5%, except beside narrow peaks and in dips. Those at the Fermi level are averaged over about 0.1 eV, so beside a steep edge they take in its tail.", "The rest of the states lies in shells that aren't named, such as most elements' outer s, or in no orbital, as between the atoms. Most metals' empty p shells aren't projected on, so their neighbours' counts and shares take in part of that weight.", "These states are calculated without spin–orbit coupling, which would split Ta 5d.", "The remaining notes are on the crystal's structure and ground state.", "Without a U, r²SCAN can turn an insulating sulfide or selenide with moments into a metal, as r²SCAN did GaV₄S₈ in our tests, though most such metals had no gap in HSE06 either.", "r²SCAN can give a metal moments that are too large, or that the real one lacks, and can choose the wrong order."], "caution": "The crystal's structure or ground state is in some doubt; see the notes after the results.", "values": {"filled_shells": {"Cu 3d": {"electrons_per_atom": 9.6, "centre_eV": -2.17, "lower_mark_eV": -4.1, "upper_mark_eV": -0.9}, "Cr 3d": {"electrons_per_atom": 4.7, "centre_eV": -2.39, "lower_mark_eV": -5.7, "upper_mark_eV": -0.9}, "Ta 5d": {"electrons_per_atom": 3.6, "centre_eV": null, "lower_mark_eV": null, "upper_mark_eV": -1.1}, "S 3p": {"electrons_per_atom": 4.7, "centre_eV": -3.71, "lower_mark_eV": -5.8, "upper_mark_eV": -1.2}}, "states_at_the_fermi_level_per_eV_per_atom": 0.23, "mean_states_per_eV_per_atom_in_ranges_from_the_fermi_level": {"−1.5 to 0 eV": 0.77, "−0.3 to 0 eV": 0.3, "0 to 0.3 eV": 0.1, "0 to 1.5 eV": 0.23}, "shares_at_the_fermi_level_percent": {"S 3p": 51, "Cu 3d": 19, "Cr 3d": 14, "Ta 5d": 11, "the rest": 4}, "states_at_the_fermi_level_per_eV_per_atom_of_its_element": {"Cu 3d": 0.31, "Cr 3d": 0.15, "Ta 5d": 0.35, "S 3p": 0.21}}, "structure": {"cell": {"a": 6.975, "b": 7.099, "c": 9.898}, "sites": [["Cu", "2e", 0.25, 0, 0.3621], ["Cu", "2f", 0.25, 0.5, 0.1125], ["Cr", "2a", 0, 0, 0], ["Cr", "4k", 0.25, 0.2487, 0.7502], ["Ta", "2d", 0, 0.5, 0.5], ["S", "4i", 0.0203, 0, 0.7582], ["S", "4j", 0.0106, 0.5, 0.7462], ["S", "4k", 0.25, 0.2326, 0.9898], ["S", "4k", 0.25, 0.2543, 0.5013]], "relaxed_in": "r²SCAN", "starting_structure": "a calculated one from the Materials Project"}, "ground_state": {"method": "r²SCAN", "program": "our DFT code", "energy_above_hull_meV_per_atom": 14, "magnetic_order": "antiferromagnetic"}, "notes_on_the_results": {"notes": ["Part of Ta 5d lies far down, among the s bands, which pull its lower mark down to −10.9 eV, and can pull its centre too, which comes out at −4.44 eV, so neither is given as a value.", "Within 1.5 eV of the Fermi level the density of states, per eV and atom and averaged over about 0.1 eV, is highest (1.37) at −1.45 eV. Within 1.5 eV of the Fermi level it is lowest (0.059) at +0.35 eV.", "The remaining notes are on the crystal's structure and ground state.", "The crystal's relaxation began in space group P222_1 with 28 atoms in the primitive cell, and ended within 0.03 Å of the higher symmetry of space group Pmma.", "The crystal lies 14 meV per atom above another structure of this formula, one from the Materials Project in space group Pmna."]}, "run_times": {"this_property": ["Our DFT code, r²SCAN single point with density of states (56 atoms, 75 k-points, 400-point k-mesh for the density of states, spin-polarised): 21 min on 16 vCPUs (AMD EPYC)."]}}